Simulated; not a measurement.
{"formula": "Ce2TeS2", "space_group": "P-3m1", "property": "Bader charges", "method": {"name": "r²SCAN+rVV10, with Bader's analysis of the density", "program": "our DFT code", "known_error": "In our tests on over 100 crystals, our DFT code's and VASP's mean charges of an element differed by 0.01 e in the median, and by about 0.3 e at most, in perchlorates, where our DFT code's match a calculation with all the electrons."}, "notes": ["A Bader charge is not an oxidation state: in a salt it's usually smaller, and in an alloy it also counts how the atoms share the space.", "Our own script averages the atoms' charges, and gives any maximum of the density on a bond between two like atoms of a non-metal or metalloid to those atoms.", "The values leave out spin–orbit coupling.", "The remaining notes are on the crystal's structure and ground state.", "r²SCAN leaves the 4f electron of trivalent Ce at the Fermi level, which can make an insulator a metal. A partly filled 4f shell has several states in r²SCAN, and a calculation can end in one that is up to 0.1 eV per atom above the lowest.", "Beside the open 4f shell of trivalent Ce, Eu or Yb, the gap in r²SCAN+rVV10 usually opens at the 4f levels, and was 4 to 8 times too narrow in our tests on five oxides.", "r²SCAN+rVV10 can choose the wrong magnetic order, or give one to a crystal that really has none."], "caution": "The crystal's structure or ground state is in some doubt; see the notes after the results.", "structure": {"cell": {"a": 4.665, "c": 7.737}, "sites": [["Ce", "2d", "1/3", "2/3", 0.2661], ["Te", "1a", 0, 0, 0], ["S", "2d", "1/3", "2/3", 0.6368]], "relaxed_in": "r²SCAN+rVV10", "starting_structure": "a calculated one, made by putting other elements into a structure from the Materials Project or the Crystallography Open Database and relaxing it with the learned potential PET-OMat"}, "values": {"mean_charges_e": {"Ce": 1.84, "Te": -1.21, "S": -1.24}, "mean_basin_volumes_Å3": {"Ce": 21.4, "Te": 44.1, "S": 29.5}}, "ground_state": {"method": "r²SCAN+rVV10", "program": "our DFT code", "energy_above_hull_meV_per_atom": 0, "magnetic_order": "antiferromagnetic", "kind_of_order_is_decided_in_this_method": false}, "notes_on_the_results": {"notes": ["The remaining notes are on the crystal's structure and ground state.", "The magnetic order is undecided, since the states that were compared may fill their orbitals differently."]}, "run_times": {"this_property": ["Our DFT code, r²SCAN+rVV10 single point with Bader charges (10 atoms, 192 k-points, spin-polarised): 36 s on 16 vCPUs (Intel Xeon)."]}}